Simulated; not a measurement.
{"formula": "YRu2SiP", "space_group": "I4mm", "property": "orbital make-up of the electronic states", "method": {"name": "r²SCAN, with Löwdin's projections of the states", "program": "our DFT code", "known_error": "In our tests on 61 crystals, our DFT code and VASP agreed within 0.05 eV on a centre and 1 point on a share nine times in ten, but another choice of orbitals often changes a share by 10 to 60% of itself, and typically moves a centre by 0.1 eV, or by 0.3 for an early metal's d and 0.7 for a metal's p."}, "notes": ["Our DFT code projects the states on free atoms' orbitals, made orthogonal by Löwdin's method, and our own script averages over energy, so counts and shares are approximate.", "A shell's centre is the mean energy of the middle 80% of its filled states, over all its element's atoms, and its marks are the means around their 10% and 90% points. Its count includes its share of the bonds, so a formally empty shell has one too.", "Energies are from the Fermi level, and states are counted down to −12 eV, or −17 for Y 4d, Si 3p and P 3p. A shell may have gaps between its marks, so its centre is a mean and needn't be a level. Weight in a distant band can pull a mark far out, and the centre too.", "Densities of states are of both spins, and are converged to about 5%, except beside narrow peaks and in dips. Those at the Fermi level are averaged over about 0.1 eV, so beside a steep edge they take in its tail.", "The rest of the states lies in shells that aren't named, such as most elements' outer s, or in no orbital, as between the atoms. Most metals' empty p shells aren't projected on, so their neighbours' counts and shares take in part of that weight.", "The d shell of Y is wide enough to take in part of the neighbours' states, so its weight in the filled states and at the Fermi level can be too high."], "structure": {"cell": {"a": 4.095, "c": 9.533}, "sites": [["Y", "2a", 0, 0, 0], ["Ru", "4b", 0, 0.5, 0.246], ["Si", "2a", 0, 0, 0.3712], ["P", "2a", 0, 0, 0.6289]], "relaxed_in": "r²SCAN", "starting_structure": "a calculated one from the Open Quantum Materials Database"}, "values": {"filled_shells": {"Y 4d": {"electrons_per_atom": 2.0, "centre_eV": -2.97, "lower_mark_eV": -8.3, "upper_mark_eV": -0.4}, "Ru 4d": {"electrons_per_atom": 7.4, "centre_eV": -2.85, "lower_mark_eV": -5.6, "upper_mark_eV": -1.0}, "Si 3p": {"electrons_per_atom": 2.7, "centre_eV": -4.04, "lower_mark_eV": -6.8, "upper_mark_eV": -1.7}, "P 3p": {"electrons_per_atom": 3.4, "centre_eV": -5.05, "lower_mark_eV": -7.0, "upper_mark_eV": -2.1}}, "states_at_the_fermi_level_per_eV_per_atom": 0.31, "mean_states_per_eV_per_atom_in_ranges_from_the_fermi_level": {"−1.5 to 0 eV": 0.6, "−0.3 to 0 eV": 0.35, "0 to 0.3 eV": 0.29, "0 to 1.5 eV": 0.37}, "shares_at_the_fermi_level_percent": {"Ru 4d": 44, "Y 4d": 26, "P 3p": 7, "Si 3p": 7, "the rest": 15}, "states_at_the_fermi_level_per_eV_per_atom_of_its_element": {"Y 4d": 0.41, "Ru 4d": 0.34, "Si 3p": 0.11, "P 3p": 0.11}}, "ground_state": {"method": "r²SCAN", "program": "our DFT code", "energy_above_hull_meV_per_atom": 0, "magnetic_order": "none"}, "notes_on_the_results": {"notes": ["Within 1.5 eV of the Fermi level the density of states, per eV and atom and averaged over about 0.1 eV, is highest (0.85) at −1.20 eV. Within 1.5 eV of the Fermi level it is lowest (0.27) at +0.85 eV."]}, "run_times": {"this_property": ["Our DFT code, r²SCAN single point with density of states (5 atoms, 10×10×10 k-mesh, 18×18×18 k-mesh for the density of states): 40 s on 4 vCPUs (AMD EPYC)."]}}